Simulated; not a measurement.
{"property": "core-level binding energies and their shifts (XPS)", "surface": "Si₀.₅Ge₀.₅(100)-(2×1), with one Cl on each dimer atom", "species": "pyridine (pyridine), adsorbed whole. Its N is bonded to 1 Ge of the surface. Within the slab 1 Ge–Cl bond opened and 1 Si–Cl bond formed.", "structure_from": "r²SCAN+rVV10 in our DFT code relaxed it, after a search with a learned potential. It's the lowest structure found in which the adsorbate stays whole, and its reactions, which may lead lower, weren't searched for. In that functional it lies at -0.59 eV from the clean slab and the free adsorbate.", "series": ["Core levels after adsorption of pyridine on the Cl-ended (100) faces of Si and Ge, changing the share of Ge", "Core levels after adsorption of pyridine on Si₀.₅Ge₀.₅(100), changing how the surface is ended"], "slab": "The slab was cut from the bulk crystal, with 7 atomic layers and an H-capped back. The lowest 2 layers and their H are held. Here its cell has 28 Si, 28 Ge, 21 H, 8 Cl, 5 C and N in all, on 1.22 nm², which makes 0.82 of the added species per nm². The alloy is one random arrangement, with each layer half Ge and every dimer Si–Ge, whereas Ge gathers at a real face.", "definition": "A binding energy is the energy that takes one electron out of that atom's core shell, with the other electrons relaxed and the nuclei held, as in the main line of an X-ray photoelectron spectrum (XPS). It counts from the clean face's vacuum level, with the substrate's own lines held where they are on the clean face, as spectra are aligned in practice. A measured spectrum counts from the sample's Fermi level, and so lies several eV lower, so it's the distances between the lines here, the substrate's included, that compare with one. A shift is this line less the other, so that a positive one is a higher binding energy. Its initial-state part is the change in the depth of the shell's Kohn–Sham level without a hole, and its final-state part is the rest, which is negative where the hole is better screened. Satellites, multiplets and vibrations are left out.", "method": "Plane-wave PAW DFT in VASP 6.6.1, in r²SCAN, HSE06 and PBEsol, all on that one structure, with a cutoff of 450 eV, real-space projectors, Gaussian smearing of 0.05 eV, a shifted 2×2 mesh, and the Coulomb kernel cut off across the vacuum. The PAW files are Si_GW, Ge_d, H, Cl_GW, C and N_GW. Each energy is the difference of two self-consistent total energies, with and without the hole (ΔSCF). The hole is spherical and has no spin, and the rest of the core is frozen. The runs have no spin. The electron leaves the slab. Our own classical correction turns the thin slab, with a hole in every cell, into a thick solid with one hole. It treats the hole as a charge in a layered dielectric (after Komsa and Pasquarello, Phys. Rev. Lett. 110, 095505, 2013), whose permittivity is the slab's own answer to a field in r²SCAN. With a hole the bands' fillings are held, with few or no empty bands, so VASP's warnings of too few bands and of their order are expected. The energy is minimised until a step gains under 3 meV, or for at most 16 steps (twice, if those still gain over 30), in PBEsol from the ground state's orbitals, and then in each other functional from the last one's. That aims at the state which grows out of the ground state, though where the hole pulls an empty level down, electrons can drift into it. Ge's 3d shell is in the valence, so a hole in its 3p shell stands in for one in 3d. HSE06 took one point of that mesh, plus r²SCAN's change from there to the whole mesh. Charges are Bader's, from critic2, and count the hole's own. They're only a rough guide to a shift, since a hole makes its atom's basin swell, and the border between two atoms of one element moves easily. So a species' gain of Bader electrons overstates what the hole draws from the slab, most of all where its atom is bonded to the surface. A bond here is a distance within about 0.4 Å of the sum of two covalent radii.", "scale": "The calculation gives only differences, so each functional is made to match one measured line of each element, which no shift depends on: N 1s at 405.52 eV in NH3 gas (as given by Jana and Herbert, 2023); C 1s at 290.84 eV in CH4 gas (as given by Wang and Chong, 2025); Ge 3d5/2 at 36.85 eV in GeH4 gas (our estimate from the unresolved doublet's 36.9 eV in Perry and Jolly, 1973, on a later calibration); Si 2p3/2 at 107.1 eV in SiH4 gas (our estimate from the 107.3 eV that Ozaki et al., 2016 give for Si 2p, which we take for the doublet's centre); Cl 2p3/2 at 207.39 eV in HCl gas (as given by Beach, 1985).", "known_errors": "Our lab check was on bare and ended faces of Si, Ge, diamond and SiC, small organic molecules on Si and Ge, and bare III–V faces. r²SCAN missed 31 measured shifts between two lines of one element in one sample by 0.12 eV on average, or 25% of their mean size (HSE06 by 0.12 eV and PBEsol by 0.14 eV), and by 0.6 at most, and had the right sign in 24 of the 25 of 0.2 eV or more. It missed 6 distances between lines of unlike elements by 0.17 eV on average, or 0.06% (HSE06 by 0.16 eV and PBEsol by 0.24 eV), and by 0.3 at most. In a change of those from one species or surface to another it missed by 0.23 eV, or 25% of the changes' mean size. That met our own marks. On the molecules by which we chose the PAW files, r²SCAN's shifts differed on average from those of all-electron PySCF, whose whole core relaxes, by 0.04 eV for N (1%; 8 molecules; 0.02 eV in the final-state part alone), 0.05 eV for C (1%; 10 molecules; 0.03 eV in the final-state part alone), 0.04 eV for Ge (1%; 5 molecules; 0.10 eV in the final-state part alone), 0.18 eV for Si (7%; 6 molecules; 0.11 eV in the final-state part alone) and 0.09 eV for Cl (3%; 7 molecules; 0.03 eV in the final-state part alone). In tests on a few insulators and semiconductors, a line moved by 0.03 eV on average and 0.16 at most with the holes twice as far apart, at the same coverage (21 holes, in PBEsol); by 0.03 eV on average and 0.10 at most with a thicker slab (9 holes, in PBEsol); by 0.01 eV on average and 0.08 at most with a finer k-mesh (15 holes, in PBEsol); by 0.03 eV on average and 0.13 at most with a cutoff of 600 eV and exact projectors (9 holes, in r²SCAN). Between our thin slabs of one compound, the distance of the substrate's own lines from each other varies by up to about 0.4 eV (0.7 in SrTiO₃). No shift of a surface species from a free molecule was checked against measurements, and such a one also has the error of the face's vacuum level. The lines are for this coverage, and include the field of the species in the other cells. In three PBEsol tests outside metals, a quarter of the coverage moved a line by 0.14 to 0.37 eV, or 14 to 27% of the species' change to the vacuum level. A line also depends on its structure: bonds 0.02 Å shorter moved one molecule's Hf 4f by 0.22 eV.", "substrate": {"about": "Its own lines are of a hole on one atom near the clean slab's middle, which is only 6 Å under its outermost atoms, moved by their initial-state shifts to the mean of that element's atoms there.", "binding_energy_eV": {"Si 2p3/2": {"r²SCAN": 105.31, "HSE06": 105.43, "PBEsol": 105.36}, "Ge 3d5/2": {"r²SCAN": 34.98, "HSE06": 35.11, "PBEsol": 34.96}}, "standard_deviation_of_those_atoms'_levels_in_r²SCAN_eV": {"Si": 0.14, "Ge": 0.1}, "electronic_permittivity_in_the_slab's_middle_in_r²SCAN": 12.9, "change_of_the_vacuum_level_from_the_clean_face's_in_r²SCAN_eV": -1.48}, "lines": [{"line": "N 1s", "atom": "N1", "which_is": "N in pyridine, bonded to 2 C, and to Ge of the surface", "atoms_like_it_with_itself": 1, "bond_lengths_ang": {"C": [1.34, 1.35], "surface Ge": [2.0]}, "height_over_the_clean_face's_outermost_heavy_atom_ang": -0.2, "doubt": "Its energy was slow to settle, probably as electrons drifted into a level that the hole pulls down. So every functional's value may include some or all of that transfer, and a measured line may be split, or lie higher. ", "binding_energy_eV": {"r²SCAN": 406.26, "HSE06": 406.4, "PBEsol": 406.2}, "shifts": [{"from": "free pyridine's N bonded to 2 C", "eV": {"r²SCAN": 1.68, "HSE06": 1.79, "PBEsol": 1.52}, "initial-state_part_in_r²SCAN_eV": 4.04, "final-state_part_in_r²SCAN_eV": -2.36}], "in_r²SCAN": {"bader_charge_without_and_with_the_hole_e": [-1.38, -1.25], "species'_gain_of_bader_electrons_with_the_hole": 0.36, "correction_for_the_hole's_images_already_included_eV": 2.78}}, {"line": "C 1s", "atom": "C2", "which_is": "C in pyridine, bonded to H, N and C", "atoms_like_it_with_itself": 2, "bond_lengths_ang": {"H": [1.08], "N": [1.34], "C": [1.38]}, "height_over_the_clean_face's_outermost_heavy_atom_ang": 0.2, "doubt": "Its energy was slow to settle, probably as electrons drifted into a level that the hole pulls down. So every functional's value may include some or all of that transfer, and a measured line may be split, or lie higher. ", "binding_energy_eV": {"r²SCAN": 291.82, "HSE06": 292.0, "PBEsol": 291.79}, "shifts": [{"from": "free pyridine's C bonded to H, N and C", "eV": {"r²SCAN": 0.48, "HSE06": 0.61, "PBEsol": 0.39}, "initial-state_part_in_r²SCAN_eV": 2.71, "final-state_part_in_r²SCAN_eV": -2.23}], "in_r²SCAN": {"bader_charge_without_and_with_the_hole_e": [0.5, -0.7], "species'_gain_of_bader_electrons_with_the_hole": 0.43, "correction_for_the_hole's_images_already_included_eV": 2.73}}, {"line": "C 1s", "atom": "C3", "which_is": "C in pyridine, bonded to H and 2 C", "atoms_like_it_with_itself": 3, "bond_lengths_ang": {"H": [1.08], "C": [1.38, 1.39]}, "height_over_the_clean_face's_outermost_heavy_atom_ang": 2.0, "doubt": "Its energy was slow to settle, probably as electrons drifted into a level that the hole pulls down. So every functional's value may include some or all of that transfer, and a measured line may be split, or lie higher. ", "binding_energy_eV": {"r²SCAN": 291.33, "HSE06": 291.43, "PBEsol": 291.27}, "shifts": [{"from": "free pyridine's C bonded to H and 2 C (the one at 290.70 eV in r²SCAN, 1.39 and 1.39 Å from its heavy neighbours)", "eV": {"r²SCAN": 0.63, "HSE06": 0.69, "PBEsol": 0.47}, "initial-state_part_in_r²SCAN_eV": 2.3, "final-state_part_in_r²SCAN_eV": -1.67}], "in_r²SCAN": {"bader_charge_without_and_with_the_hole_e": [0.13, -1.24], "species'_gain_of_bader_electrons_with_the_hole": 0.27, "range_of_the_like_atoms'_initial-state_shifts_from_this_one_eV": [-0.05, 0.29], "correction_for_the_hole's_images_already_included_eV": 2.98}}, {"line": "Ge 3d5/2", "atom": "Ge4", "which_is": "surface Ge bonded to 3 Si, and to N of the species", "atoms_like_it_with_itself": 1, "bond_lengths_ang": {"Si": [2.4, 2.41, 2.45], "species N": [2.0]}, "height_over_the_clean_face's_outermost_heavy_atom_ang": -2.1, "binding_energy_eV": {"r²SCAN": 35.74, "HSE06": 35.91, "PBEsol": 35.65}, "shifts": [{"from": "the substrate's own line", "eV": {"r²SCAN": 0.75, "HSE06": 0.79, "PBEsol": 0.69}, "initial-state_part_in_r²SCAN_eV": 0.58, "final-state_part_in_r²SCAN_eV": 0.17}], "in_r²SCAN": {"bader_charge_without_and_with_the_hole_e": [0.08, -0.38], "correction_for_the_hole's_images_already_included_eV": 2.49}}, {"line": "Si 2p3/2", "atom": "Si5", "which_is": "surface Si bonded to Cl, Si and 3 Ge", "atoms_like_it_with_itself": 1, "bond_lengths_ang": {"Cl": [2.28], "Si": [2.36], "Ge": [2.4, 2.42, 2.61]}, "height_over_the_clean_face's_outermost_heavy_atom_ang": -2.9, "binding_energy_eV": {"r²SCAN": 105.84, "HSE06": 106.0, "PBEsol": 105.84}, "shifts": [{"from": "the substrate's own line", "eV": {"r²SCAN": 0.53, "HSE06": 0.57, "PBEsol": 0.47}, "initial-state_part_in_r²SCAN_eV": 0.48, "final-state_part_in_r²SCAN_eV": 0.05}], "in_r²SCAN": {"bader_charge_without_and_with_the_hole_e": [0.82, -0.38], "correction_for_the_hole's_images_already_included_eV": 2.45}}, {"line": "Cl 2p3/2", "atom": "Cl6", "which_is": "surface Cl bonded to Si", "atoms_like_it_with_itself": 1, "bond_lengths_ang": {"Si": [2.28]}, "height_over_the_clean_face's_outermost_heavy_atom_ang": -1.2, "binding_energy_eV": {"r²SCAN": 203.54, "HSE06": 203.51, "PBEsol": 203.54}, "in_r²SCAN": {"bader_charge_without_and_with_the_hole_e": [-0.74, -0.07], "correction_for_the_hole's_images_already_included_eV": 2.53}}], "agreement_of_the_functionals": {"shifts_whose_sign_they_agree_on": 5, "shifts_whose_sign_they_disagree_on": 0, "their_mean_span": "0.18 eV, or 22% of the shifts' mean size"}, "clean_face's_top_atoms'_binding_energies_in_r²SCAN_eV": ["Cl bonded to Ge, 0.1 Å deep: 204.16", "Si bonded to Cl and 3 Ge, 2.0 Å deep: 106.12", "Ge bonded to Cl, 2 Ge and Si, 2.0 Å deep: 35.53", "Cl bonded to Si, 0.1 Å deep: 204.76", "Si bonded to Cl, Si and 2 Ge, 2.1 Å deep: 106.08", "Ge bonded to Cl, 2 Si and Ge, 2.1 Å deep: 35.53", "Ge bonded to Cl and 3 Si, 2.1 Å deep: 35.52", "Si bonded to Cl, 2 Si and Ge, 2.1 Å deep: 106.07"], "structure": {"about": "In Å, with z along the outward normal. The atoms with lines are numbered, and the rest of the species and the slab's nearest atoms follow.", "cell_ang": [[11.067, 0.0, 0.0], [0.0, 11.067, 0.0], [0.0, 0.0, 25.0]], "atoms": ["N1 0.00 0.00 0.00", "C2 -1.26 0.21 0.40", "C3 0.79 0.59 2.16", "Ge4 0.46 -0.29 -1.92", "Si5 1.18 1.86 -2.68", "Cl6 0.05 2.91 -1.01", "C -0.52 0.77 2.59", "C 1.02 0.20 0.86", "C -1.56 0.58 1.69", "H -0.72 1.08 3.61", "H 1.64 0.75 2.81", "H 2.02 0.06 0.47", "H -2.04 0.09 -0.35", "H -2.59 0.74 1.97", "Si 3.25 2.60 -1.84", "Si -1.45 -1.14 -3.14", "Ge -0.07 3.08 -4.35", "Si 2.20 -2.02 -1.91", "Ge 2.48 0.51 -4.50", "Cl -2.95 -2.51 0.04", "Cl 2.71 -2.59 0.00", "Ge -1.60 4.51 -3.07", "Cl -3.18 3.16 0.11", "Cl 3.20 3.12 0.16", "Si -2.41 -2.91 -1.92", "Cl -0.19 6.15 0.22", "Si -0.13 -2.43 -4.64", "Cl 5.51 0.25 0.08"]}, "run_times": ["the ground state of a slab in VASP, in PBEsol and then r²SCAN, with its answer to a field (91 atoms): 1,289 s on 16 vCPUs (AMD EPYC).", "the ground state of a slab in VASP, in PBEsol and then r²SCAN and then HSE06 (91 atoms): 1,838 s on 16 vCPUs (Intel Xeon).", "a core hole of a slab in VASP, in PBEsol and then r²SCAN, 6 runs (91 atoms): 390 to 908 s each on 16 vCPUs (AMD EPYC, Intel Xeon).", "a core hole of a slab in VASP, in PBEsol and then r²SCAN and then HSE06, 6 runs (91 atoms): 772 to 1,426 s each on 16 vCPUs (AMD EPYC, Intel Xeon)."]}